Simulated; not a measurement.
{"formula": "Ba2Au4Ge5", "space_group": "Fmmm", "property": "relaxed structure and formation energy", "method": {"name": "r²SCAN", "program": "dft", "known_error": "On alloys and other crystals with few anions or none in our tests, it missed measured formation enthalpies by 0.05 eV per atom and volumes by 1.5% on average. Its competing phases and elements may have used any of our builds. Put on one zero, their energies agreed within 0.13 meV per atom in nine of ten, but about one magnetic run in fifty ended in another state."}, "notes": ["A learned potential took the relaxation's first steps, and DFT finished it. No distortion of lower symmetry was looked for, except any that an order of spins or orbitals brings, so the crystal may be unstable against one.", "The values with spin–orbit coupling rest on a further run, with no atom moved. All the others leave it out.", "The hull is built from a list of measured and predicted phases of these elements, in the same method. Most of those were relaxed by a learned potential and then loosely by DFT, which in a few left the potential's cell as it was.", "In our tests the cohesive energies of 22 transition metals missed by 0.4 eV per atom on average, and a compound carries its elements' errors in proportion.", "The states at the Fermi level are averaged over about 0.1 eV.", "A label such as Ge1 counts that element's sites, in the structure's order.", "The formation energy is relative to bcc Ba, fcc Au and diamond Ge.", "Our list of phases has no other structure of this formula, so none was compared."], "structure": {"cell": {"a": 6.354, "b": 10.446, "c": 15.392}, "sites": [["Ba", "8i", 0, 0, 0.3621], ["Au", "16m", 0, 0.1421, 0.141], ["Ge", "4a", 0, 0, 0], ["Ge", "8e", 0.25, 0.25, 0], ["Ge", "8f", 0.25, 0.25, 0.25]], "relaxed_in": "r²SCAN", "before_relaxation": {"source": "a calculated one from the Alexandria database", "space_group": "Fmmm", "cell": {"a": 6.375, "b": 10.717, "c": 15.477}, "sites": [["Ba", "8i", 0, 0, 0.3627], ["Au", "16m", 0, 0.1415, 0.1407], ["Ge", "4a", 0, 0, 0], ["Ge", "8e", 0.25, 0.25, 0], ["Ge", "8f", 0.25, 0.25, 0.25]]}}, "values": {"formation_energy_eV_per_atom": -0.355, "energy_above_hull_meV_per_atom": 135, "cohesive_energy_eV_per_atom": 3.73, "band_gap_eV": 0.0, "states_at_fermi_level_per_eV_per_atom": 0.5, "unenhanced_sommerfeld_coefficient_mJ_per_K2_per_mol_of_atoms": 1.18, "density_g_per_cm3": 9.27, "volume_Å3_per_atom": 23.22, "magnetic_order": "none", "formation_energy_with_spin_orbit_eV_per_atom": -0.365, "band_gap_with_spin_orbit_eV": 0.0, "states_at_fermi_level_with_spin_orbit_per_eV_per_atom": 0.5, "dimensions_of_bonding": 3, "is_polar": false, "nearest_neighbours_Å": {"Au–Ge": 2.57, "Ba–Au": 3.51}, "neighbours": {"Ba": "8 Au (4 at 3.51, 2 at 3.71 and 2 at 3.74 Å), 10 Ge (4 at 3.51, 4 at 3.72 and 2 at 3.82 Å) and 1 Ba at 4.24 Å", "Au": "5 Ge (2 at 2.57, 1 at 2.63 and 2 at 2.92 Å), 1 Au at 2.97 Å and 4 Ba (2 at 3.51, 1 at 3.71 and 1 at 3.74 Å)", "Ge1": "4 Au at 2.63 Å, 4 Ge at 3.06 Å and 4 Ba at 3.82 Å [icosahedron]", "Ge2": "4 Au at 2.92 Å, 4 Ge (2 at 3.06 and 2 at 3.18 Å) and 4 Ba at 3.72 Å", "Ge3": "4 Au at 2.57 Å, 2 Ge at 3.18 Å and 4 Ba at 3.51 Å"}, "lowest_mixture_of_other_formulas": [{"formula": "BaAu3Ge", "space_group": "P4/nmm", "share_of_atoms": 0.512, "formation_energy_eV_per_atom": -0.582, "structure_is_by_analogy": true}, {"formula": "Ba4Au3Ge20", "space_group": "Pm-3n", "share_of_atoms": 0.449, "formation_energy_eV_per_atom": -0.365, "structure_is_from": "the Materials Project"}, {"formula": "Ba2AuGe3", "space_group": "Fmmm", "share_of_atoms": 0.038, "formation_energy_eV_per_atom": -0.731, "structure_is_from": "OQMD"}], "energy_above_that_mixture_meV_per_atom": 135}, "notes_on_the_results": {"notes": ["No lower state came from starting with parallel or opposed spins."]}, "run_times": {"relaxation_and_ground_state": ["The learned potential PET-MAD, first guess at the structure, which DFT may not use (11 atoms): 11 s on 4 vCPUs (AMD EPYC).", "r²SCAN single point, 9 runs (11 atoms): from 14 s (135 k-points, light settings) to 68 s (135 k-points, spin-polarised, light settings) on 4 vCPUs (Intel Xeon), summing to 5.4 min.", "r²SCAN single point, 2 runs (11 atoms): 7 s (384 k-points) and 18 s (135 k-points, spin-polarised, light settings) on 16 vCPUs.", "r²SCAN relaxation, 2 runs (11 atoms, 5 steps): 11 s (144 k-points) and 27 s (384 k-points) on 16 vCPUs (Intel Xeon).", "r²SCAN single point with band energies (11 atoms, 192 k-points, bands at 177 k-points): 26 s on 16 vCPUs (Intel Xeon).", "r²SCAN single point with density of states (11 atoms, 75 k-points, 600-point k-mesh for the density of states): 14 s on 16 vCPUs (Intel Xeon).", "r²SCAN+SOC single point with density of states (11 atoms, 75 k-points, 600-point k-mesh for the density of states): 26 s on 16 vCPUs (AMD EPYC).", "Together these used 57 vCPU-minutes."]}}